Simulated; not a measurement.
{"title": "On amorphous AlOF, one Al atom takes 2 PMe₃", "sort": "ligand addition", "process": "A model of a step in thermal atomic layer etching. Materials and reagents are varied systematically, so this pair needn't be a known or workable etch.", "surface": "amorphous AlOF. The reacting atom is one of the top Al atoms, chosen for its bonds to F. As prepared it has 4 F and 2 O as neighbours, of which 1 F is terminal. But the starting surface here is a rebuilt form that a search found, 0.21 eV below the prepared one in r²SCAN+rVV10, in which the Al atom has 4 F and 2 O as neighbours. An O and an F have also traded sites about 5 Å from that atom, which gives 0.05 eV of that gain.", "notation": "Each energy is that of its equation's right side less the left, so it's negative where energy is released. What isn't in square brackets is a gas. PMe₃ is trimethylphosphine.", "series": [{"series": "On fluorides and fluorinated surfaces, a metal atom takes 2 PMe₃", "what_changes": "the surface", "here": "amorphous AlOF"}, {"series": "On amorphous AlOF, one Al atom takes 2 of a neutral base", "what_changes": "the ligand", "here": "PMe₃"}, {"series": "On amorphous AlOF, one Al atom takes one PMe₃ after another", "what_changes": "their number", "here": 2}], "method": {"slab": "The slab is the lowest of 16 melts that were quenched within about 25 ps by the learned potential PET-MAD with D3(BJ). Both its sides were relaxed in r²SCAN+rVV10 before its lowest atoms were held. For this record DFT relaxed all but the 50 held atoms of the slab's 108 (Al₃₆O₃₆F₃₆), in a periodic cell of 11.80 by 11.80 Å at 90° (1.39 nm²) that is 30 Å high.", "dft": "Plane-wave PAW DFT in our DFT code, with a cutoff of 570 eV (around which the plane waves fade out), the Γ point alone, Gaussian smearing of 0.02 eV and a dipole correction. Each gas is one molecule in a box, at the same cutoff. Structures were converged on r²SCAN+rVV10's own forces, to 0.03 eV/Å unless a doubt says otherwise, by our optimiser, in which a learned potential only chooses the next point. Each energy is then a single point with a search for lower electronic states, magnetic ones included. The values in HSE06-D3(BJ), rev-vdW-DF2, RPBE and ωB97M-V are such single points on r²SCAN+rVV10's structures, and not those methods' own minima or saddles. RPBE has no dispersion term, so can put a state that dispersion binds, as it does a large adsorbed molecule, far too high.", "search": "Each changed surface was searched with the potential PET-MAD-S 1.6, learned from r²SCAN without spin, with D3(BJ) added, in 432 to 720 relaxations from random starts, short hot dynamics, ligands placed anew and hops of anions. Only forms in which every ligand is whole and bonded to the reacting atom, and no other metal atom has moved by over 1.6 Å, were counted. Those counts include a deeper search, from new starts and with more moves of anions, for the starting surface, the surface with 1 PMe₃ on its Al atom, the surface with 2 PMe₃ on its Al atom and the surface without its Al atom and 3 F. The prepared surface stays the start unless DFT puts another form over 0.1 eV lower. A further search began from a form of the state before that DFT had relaxed. The vacancy was also searched without the limit on moves. More starts were then made from these states' forms and their relatives' (with other ligands, or more or fewer, on this slab or a like one), and most were first relaxed and ranked with a second learned potential. Such a start led DFT to the given form of [the starting surface], [the surface with 2 PMe₃ on its Al atom], [the surface without its Al atom and 3 F] and [the surface without its Al atom and 3 F, with its other metal atoms free to change sites]. This record's counts and times leave out that ranking, and the starts that weren't kept. Molecules' shapes and spins were searched with the learned potential OrbMol-v2. DFT relaxed the lowest one or few of each, and its own lowest is given. A lower form may exist."}, "known_errors": ["This sort of step hasn't been checked against measurements on surfaces.", "A search with twice the effort and another seed led DFT to a form of one of the changed surfaces over 0.1 eV lower in 11 of 46 repeated cases (by up to 1.33 eV). Those repeats were made without any deeper search. On halides, slabs with 1.5 to 2.1 times the atoms changed 12 cases' energies by 0.076 eV on average (2.1% of their mean size), and by at most 0.22. VASP, on the same structures and where it found the same total moments, changed 26 cases' energies by 0.035 eV on average (1.3% of their mean size), and by at most 0.18. A finer k-mesh changed 24 cases' energies by 0.007 eV on average (0.2% of their mean size), and by at most 0.08.", "With two or more ligands on the atom, one search alone can miss a far lower form. ", "Molecules and crystals passed our check of the changes between like cases, against measured or tabulated enthalpies, which include the vibrations that these energies lack. r²SCAN+rVV10's mean errors, with their shares of the enthalpies' mean size, were 0.17 eV (5%) for 19 sublimations of halides, 0.10 eV (9%) for 13 gaseous dimers and adducts, 0.31 eV (33%) for 9 gas reactions that each exchange two to four F for Cl (half of it from InF₃ alone) and 0.33 eV (35%) for 4 reactions that form gaseous acetylacetonates. In the first two groups its values mostly lie above the enthalpies. On r²SCAN+rVV10's structures the four shares were 4, 8, 50 and 52% in HSE06-D3(BJ); 11, 10, 39 and 46% in rev-vdW-DF2; 43, 42, 41 and 53% in RPBE; 4, 5, 35 and 24% in ωB97M-V.", "Energies are electronic ones, extrapolated to no smearing, with no zero-point, thermal or entropy terms and no spin–orbit coupling. They hold for this slab and coverage, and the slab's size wasn't varied for this case.", "These are differences between minima. No barrier was calculated, nor any decomposition of the ligands, and each gas is the one written molecule, though some would condense or form larger ones."], "doubts": ["An amorphous surface has many unlike sites, and this is one site of one small model."], "values": [{"quantity": "energy to take up the last ligand", "definition": "[the surface with 1 PMe₃ on its Al atom] + PMe₃ → [the surface with 2 PMe₃ on its Al atom]", "eV": {"r²SCAN+rVV10": 0.16, "HSE06-D3(BJ)": 0.1, "rev-vdW-DF2": 0.0, "RPBE": 0.41, "ωB97M-V": 0.19}, "agreement": "The 4 methods with dispersion span 0.19 eV, or 119% of r²SCAN+rVV10's value. RPBE, without dispersion, has the same sign as r²SCAN+rVV10."}, {"quantity": "energy for the atom to leave with its ligands", "definition": "[the surface with 2 PMe₃ on its Al atom] → [the surface without its Al atom and 3 F] + AlF₃(PMe₃)₂", "eV": {"r²SCAN+rVV10": 4.03, "HSE06-D3(BJ)": 3.88, "rev-vdW-DF2": 3.29, "RPBE": 0.72, "ωB97M-V": 3.93}, "agreement": "The 4 methods with dispersion agree on the sign, and span 0.74 eV, or 18% of r²SCAN+rVV10's value. RPBE, without dispersion, has the same sign as r²SCAN+rVV10."}, {"quantity": "energy for the atom to leave as its plain halide", "definition": "[the starting surface] → [the surface without its Al atom and 3 F] + AlF₃", "eV": {"r²SCAN+rVV10": 5.57, "HSE06-D3(BJ)": 5.24, "rev-vdW-DF2": 4.59, "RPBE": 2.79, "ωB97M-V": 5.41}, "agreement": "The 4 methods with dispersion agree on the sign, and span 0.98 eV, or 18% of r²SCAN+rVV10's value. RPBE, without dispersion, has the same sign as r²SCAN+rVV10."}, {"quantity": "energy of the whole removal from this site", "definition": "[the starting surface] + 2 PMe₃ → [the surface without its Al atom and 3 F] + AlF₃(PMe₃)₂", "eV": {"r²SCAN+rVV10": 3.24, "HSE06-D3(BJ)": 2.94, "rev-vdW-DF2": 2.52, "RPBE": 1.19, "ωB97M-V": 3.29}, "agreement": "The 4 methods with dispersion agree on the sign, and span 0.77 eV, or 24% of r²SCAN+rVV10's value. RPBE, without dispersion, has the same sign as r²SCAN+rVV10."}, {"quantity": "energy of the vacancy's healing", "definition": "[the surface without its Al atom and 3 F] → [the surface without its Al atom and 3 F, with its other metal atoms free to change sites]", "eV": {"HSE06-D3(BJ)": -0.72, "rev-vdW-DF2": -0.57, "RPBE": -0.14, "ωB97M-V": -0.73}}], "notes": ["In the search for the surface with 1 PMe₃ on its Al atom, the learned potential met a form 0.87 eV below its own lowest, in which a ligand was no longer bonded to the reacting atom, and which DFT didn't calculate. That form was passed over, so the state may be metastable.", "With 1 PMe₃, 1 of the surface's own O has changed site. That state's energy includes this, on which the methods can differ much.", "In the search for the surface with 2 PMe₃ on its Al atom, the learned potential met a form 1.76 eV below the given one, in which a ligand was no longer bonded to the reacting atom, and which DFT didn't calculate. That form was passed over, so the state may be metastable.", "With 2 PMe₃, 2 of the surface's own O have changed site. That state's energy includes this, on which the methods can differ much.", "Around the vacancy, 1 of the surface's own O has changed site. That state's energy includes this, on which the methods can differ much.", "The energies of leaving and removal are to the vacancy at the atom's own site. Adding the energy of healing gives them once its neighbours have moved."], "states": {"about": "All of these are r²SCAN+rVV10's, unless a key names another method. An atom's number is its place in the cell, and a bonded neighbour is any atom within about 1.3 times the sum of the covalent radii. A slab's gap and edges are those of the whole thin slab at its k-points, surface states and underside included, so they aren't the material's own. Where a molecule has no bound empty level, its LUMO is a state of its box. The dipole is the whole cell's, and is positive where its positive end is on top. Numbers differ from state to state. Positions are those of the reacting atom, its ligands and their bonded neighbours, or of the atoms around a vacancy, with the vacuum along +z.", "each": [{"state": "the starting surface", "formula": "Al₃₆O₃₆F₃₆", "other_starts_relaxed_by_dft_lie_higher_by_eV": [0.05, 0.17, 0.21], "bonded_neighbours_Å": {"Al1": "F51 1.67, F59 1.93, F38 1.97, F57 2.10, O92 1.83, O83 1.92"}, "bonds_that_tie_it_to_the_surface_Å": {"Al1": [1.83, 1.92, 1.93, 1.97, 2.1]}, "bader_charges_e": {"Al1": 2.63}, "gap_eV": {"r²SCAN+rVV10": 4.72, "HSE06-D3(BJ)": 5.81}, "band_edges_from_the_vacuum_eV": {"r²SCAN+rVV10": {"highest_filled": -8.17, "lowest_empty": -3.46}, "HSE06-D3(BJ)": {"highest_filled": -9.03, "lowest_empty": -3.23}}, "dipole_e_Å": -0.18, "positions_Å": "Al1 8.30 4.44 13.32; F38 10.25 4.76 13.24; F51 8.59 3.05 14.20; F57 8.59 6.01 14.68; F59 6.50 4.71 13.95; O83 7.48 3.70 11.75; O92 8.21 5.95 12.31"}, {"state": "the surface with 1 PMe₃ on its Al atom", "formula": "Al₃₆PC₃H₉O₃₆F₃₆", "other_starts_relaxed_by_dft_lie_higher_by_eV": [0.12, 0.16, 0.16, 0.42], "bonded_neighbours_Å": {"Al1": "O92 1.79, O83 1.92, F59 1.92, F51 1.93, F57 2.00, P109 2.48"}, "bonds_that_tie_it_to_the_surface_Å": {"Al1": [1.79, 1.92, 1.92, 1.93, 2.0]}, "ligands'_bonds_to_metal_atoms_Å": ["PMe₃: P109–Al1 2.48"], "rise_from_its_starting_place_Å": 0.05, "bader_charges_e": {"Al1": 2.56, "P109": 1.54, "sum over the ligands": 0.14}, "gap_eV": {"r²SCAN+rVV10": 4.73, "HSE06-D3(BJ)": 5.84}, "dipole_e_Å": 0.48}, {"state": "the surface with 2 PMe₃ on its Al atom", "formula": "Al₃₆P₂C₆H₁₈O₃₆F₃₆", "other_starts_relaxed_by_dft_lie_higher_by_eV": [0.05, 0.36, 1.07, 1.08, 1.19, 1.19, 1.21], "bonded_neighbours_Å": {"Al1": "F51 1.81, F59 1.81, F56 2.42, O92 1.86, P122 2.47, P109 2.51"}, "bonds_that_tie_it_to_the_surface_Å": {"Al1": [1.81, 1.81, 1.86, 2.42]}, "ligands'_bonds_to_metal_atoms_Å": ["PMe₃: P109–Al1 2.51", "PMe₃: P122–Al1 2.47"], "rise_from_its_starting_place_Å": 1.72, "bader_charges_e": {"Al1": 2.51, "P109": 1.54, "P122": 1.56, "sum over the ligands": 0.22}, "gap_eV": {"r²SCAN+rVV10": 4.69, "HSE06-D3(BJ)": 5.48}, "band_edges_from_the_vacuum_eV": {"r²SCAN+rVV10": {"highest_filled": -6.33, "lowest_empty": -1.64}, "HSE06-D3(BJ)": {"highest_filled": -6.87, "lowest_empty": -1.38}}, "dipole_e_Å": 1.23, "positions_Å": "Al1 7.54 4.05 15.04; F51 8.20 2.80 13.91; F56 7.24 1.79 15.83; F59 5.86 3.66 14.48; O92 7.18 5.60 14.07; P109 9.76 3.84 16.20; C110 10.82 5.21 16.72; C111 9.56 2.87 17.73; C112 10.84 2.75 15.23; H113 11.70 4.80 17.22; H114 10.28 5.88 17.39; H115 11.13 5.79 15.85; H116 10.55 2.53 18.07; H117 8.93 2.00 17.54; H118 9.11 3.46 18.52; H119 10.43 1.74 15.27; H120 10.81 3.12 14.21; H121 11.86 2.76 15.61; P122 6.38 4.80 17.09; C123 4.86 5.69 16.68; C124 5.81 3.45 18.16; C125 7.29 5.95 18.16; H126 4.38 6.06 17.59; H127 4.17 5.04 16.15; H128 5.07 6.55 16.04; H129 5.24 3.84 19.01; H130 6.65 2.87 18.53; H131 5.17 2.79 17.57; H132 8.14 5.46 18.63; H133 7.67 6.77 17.55; H134 6.64 6.34 18.94"}, {"state": "PMe₃", "formula": "PC₃H₉", "bader_charges_e": {"P1": 1.6}}, {"state": "the surface without its Al atom and 3 F", "formula": "Al₃₅O₃₆F₃₃", "other_starts_relaxed_by_dft_lie_higher_by_eV": [0.07, 0.2, 0.29, 0.48], "bonded_neighbours_Å": {"F53": "Al2 1.87, Al7 2.02, Al22 2.11", "F55": "Al20 1.65", "O79": "Al6 1.68, Al22 1.73", "F37": "Al30 1.81, Al2 2.04", "Al22": "O79 1.73, O78 1.76, O81 1.82, O70 1.88, F53 2.11", "Al2": "O77 1.79, O100 1.83, O98 1.85, F53 1.87, F37 2.04", "Al30": "O94 1.76, O83 1.76, F37 1.81, F41 1.97, F54 2.11", "Al7": "O77 1.74, O97 1.76, O70 1.77, O83 1.82, F53 2.02"}, "gap_eV": {"r²SCAN+rVV10": 4.29, "HSE06-D3(BJ)": 5.41}, "dipole_e_Å": -0.19, "positions_Å": "Al2 20.20 7.27 13.61; Al7 21.09 7.03 10.95; Al22 18.78 5.18 10.91; Al30 23.31 5.81 12.74; F37 21.96 6.26 13.87; F53 20.14 5.91 12.34; F55 18.23 4.63 14.16; O79 19.24 3.65 11.57"}, {"state": "AlF₃(PMe₃)₂", "formula": "AlP₂C₆H₁₈F₃", "bonded_neighbours_Å": {"Al1": "F4 1.70, F2 1.70, F3 1.70, P18 2.50, P5 2.50"}, "bader_charges_e": {"Al1": 2.56, "F2": -0.9, "F3": -0.9, "F4": -0.9, "P5": 1.63, "P18": 1.63}, "homo_lumo_gap_eV": {"r²SCAN+rVV10": 5.67, "HSE06-D3(BJ)": 6.0}, "positions_Å": "Al1 9.02 11.01 8.83; F2 8.91 10.65 7.18; F3 7.63 11.41 9.71; F4 10.53 10.97 9.60; P5 9.35 13.42 8.27; C6 9.51 14.52 9.71; C7 10.83 13.79 7.28; C8 7.99 14.16 7.31; H9 10.37 14.20 10.31; H10 8.62 14.43 10.33; H11 9.64 15.57 9.42; H12 10.92 14.85 7.06; H13 11.71 13.45 7.82; H14 10.78 13.23 6.34; H15 7.88 13.60 6.38; H16 8.17 15.21 7.09; H17 7.07 14.06 7.88; P18 8.68 8.60 9.38; C19 8.72 8.22 11.16; C20 7.09 7.91 8.82; C21 9.92 7.48 8.67; H22 7.94 8.79 11.66; H23 8.57 7.16 11.36; H24 9.68 8.53 11.57; H25 7.02 8.02 7.74; H26 6.28 8.49 9.27; H27 6.99 6.86 9.09; H28 9.73 6.43 8.94; H29 9.91 7.58 7.59; H30 10.91 7.77 9.03"}, {"state": "AlF₃", "formula": "AlF₃", "bonded_neighbours_Å": {"Al1": "F4 1.63, F3 1.63, F2 1.63"}, "bader_charges_e": {"Al1": 2.6, "F4": -0.87}}, {"state": "the surface without its Al atom and 3 F, with its other metal atoms free to change sites", "formula": "Al₃₅O₃₆F₃₃", "other_starts_relaxed_by_dft_lie_higher_by_eV": [0.17, 0.2, 0.35, 0.63, 0.95, 1.04], "bonded_neighbours_Å": {"Al34": "F50 1.65, O79 1.75, O88 1.78, O98 1.83", "F50": "Al34 1.65", "O88": "Al34 1.78, Al7 1.92, Al2 2.00, Al22 2.03", "O79": "Al34 1.75, Al6 1.76, Al22 1.91", "Al2": "O77 1.76, O98 1.86, O88 2.00, F54 1.80, F37 1.88", "F37": "Al30 1.85, Al2 1.88", "Al20": "F40 1.66, O81 1.78, O86 1.79, O98 1.84", "Al30": "O83 1.74, O94 1.74, F37 1.85, F41 1.93, F55 2.10"}, "gap_eV": {"r²SCAN+rVV10": 4.68, "HSE06-D3(BJ)": 5.76}, "dipole_e_Å": -0.18}]}, "run_times": ["r²SCAN+rVV10 relaxation in our DFT code, with the learned potential PET-MAD choosing the steps, 29 runs (104 to 134 atoms): 40 to 246 s each on 16 vCPUs (AMD EPYC, AMD EPYC 9755, Intel Xeon, Intel Xeon 6975P-C).", "r²SCAN+rVV10 single point in our DFT code, with a search for lower electronic states, 29 runs (104 to 134 atoms): 45 to 262 s each on 16 vCPUs (AMD EPYC, AMD EPYC 9755, Intel Xeon, Intel Xeon 6975P-C, Intel Xeon Platinum 8259CL).", "search for low forms with the learned potential PET-MAD and D3(BJ), 12 runs (104 to 134 atoms): 757 to 6,683 s each on 16 vCPUs (AMD EPYC, Intel Xeon).", "search for low forms with the learned potential PET-MAD and D3(BJ) (108 atoms): 3,454 s on 32 vCPUs (AMD EPYC).", "rev-vdW-DF2 single point in our DFT code, with a search for lower electronic states, 5 runs (104 to 134 atoms): 74 to 108 s each on 16 vCPUs (AMD EPYC 9755, Intel Xeon).", "RPBE single point in our DFT code, with a search for lower electronic states, 5 runs (104 to 134 atoms): 34 to 59 s each on 16 vCPUs (AMD EPYC, AMD EPYC 9755).", "HSE06-D3(BJ) single point in our DFT code, with a search for lower electronic states, 4 runs (104 to 134 atoms): 12 to 19 s each on one H100.", "ωB97M-V single point in our DFT code, with a search for lower electronic states, 4 runs (104 to 134 atoms): 28 to 35 s each on one H100.", "HSE06-D3(BJ) single point in our DFT code, with a search for lower electronic states (121 atoms): 680 s on 16 vCPUs (Intel Xeon).", "ωB97M-V single point in our DFT code, with a search for lower electronic states (121 atoms): 681 s on 16 vCPUs (AMD EPYC).", "search for a molecule's low forms with the learned potential OrbMol-v2, 3 runs (4 to 30 atoms): 17 to 91 s each on 8 vCPUs (AMD EPYC).", "r²SCAN+rVV10 relaxation of a molecule in our DFT code, with the learned potential OrbMol-v2 choosing the steps, 3 runs (4 to 30 atoms): 13 to 74 s each on 16 vCPUs (AMD EPYC).", "r²SCAN+rVV10 single point of a molecule in our DFT code, with a search for lower electronic states, 2 runs (4 to 13 atoms): 29 to 38 s each on 8 vCPUs (AMD EPYC).", "rev-vdW-DF2 single point of a molecule in our DFT code, with a search for lower electronic states, 2 runs (4 to 13 atoms): 18 to 22 s each on 8 vCPUs (AMD EPYC).", "RPBE single point of a molecule in our DFT code, with a search for lower electronic states, 2 runs (4 to 13 atoms): 10 to 13 s each on 8 vCPUs (AMD EPYC).", "HSE06-D3(BJ) single point of a molecule in our DFT code, with a search for lower electronic states, 2 runs (4 to 13 atoms): 20 to 32 s each on 8 vCPUs (AMD EPYC).", "ωB97M-V single point of a molecule in our DFT code, with a search for lower electronic states, 2 runs (4 to 13 atoms): 63 to 83 s each on 8 vCPUs (AMD EPYC).", "r²SCAN+rVV10 single point of a molecule in our DFT code, with a search for lower electronic states (30 atoms): 71 s on 16 vCPUs (AMD EPYC).", "rev-vdW-DF2 single point of a molecule in our DFT code, with a search for lower electronic states (30 atoms): 56 s on 16 vCPUs (AMD EPYC).", "RPBE single point of a molecule in our DFT code, with a search for lower electronic states (30 atoms): 19 s on 16 vCPUs (AMD EPYC).", "HSE06-D3(BJ) single point of a molecule in our DFT code, with a search for lower electronic states (30 atoms): 12 s on one H200.", "ωB97M-V single point of a molecule in our DFT code, with a search for lower electronic states (30 atoms): 34 s on one H200."]}